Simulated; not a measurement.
{"formula": "CaZnSnF6", "space_group": "P312", "property": "electric field gradients and quadrupole couplings", "method": {"name": "r²SCAN", "program": "dft", "known_error": "In our tests on 74 crystals, 83 quadrupole couplings of various elements lay typically 10% from the measured ones, and within 25% four times in five, though small ones can be far off."}, "notes": ["The gradients are for atoms at rest. Vzz is the tensor's principal value of largest size. A coupling is the size of eQVzz/h, for the isotope's tabulated quadrupole moment Q (Stone, IAEA, INDC(NDS)-0833, 2021).", "Spin–orbit coupling is left out, which can move the gradients at and beside Sn. In our tests it moved some heavy elements' by next to nothing, and Bi's in Bi₂Se₃ by over half.", "The remaining notes are on the crystal's structure and ground state.", "The gap of a halide in r²SCAN is typically 25 to 35% too narrow, by our tests."], "structure": {"cell": {"a": 5.631, "c": 5.004}, "sites": [["Ca", "1a", 0, 0, 0], ["Zn", "1c", "1/3", "2/3", 0], ["Sn", "1f", "2/3", "1/3", 0.5], ["F", "6l", 0.0322, 0.3606, 0.2238]], "relaxed_in": "r²SCAN", "starting_structure": "a calculated one from the Alexandria database"}, "values": {"sites": {"Ca": {"Vzz_1e21_V_per_m2": 2.58, "asymmetry": 0.0, "isotope": "43Ca", "quadrupole_coupling_size_MHz": 2.55, "highest_NQR_line_MHz": 0.546}, "Zn": {"Vzz_1e21_V_per_m2": 0.72, "asymmetry": 0.0, "Vzz_axis": "along c", "isotope": "67Zn", "quadrupole_coupling_size_MHz": 2.13, "highest_NQR_line_MHz": 0.64}, "Sn": {"Vzz_1e21_V_per_m2": -0.167, "asymmetry": 0.0}, "F": {"Vzz_1e21_V_per_m2": 6.0, "asymmetry": 0.64}}}, "ground_state": {"method": "r²SCAN", "program": "dft", "energy_above_hull_meV_per_atom": 111, "magnetic_order": "none"}, "run_times": {"this_property": ["r²SCAN single point with electric field gradients (9 atoms, 324 k-points): 10 s on 4 vCPUs (AMD EPYC)."]}}